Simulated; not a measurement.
{"title": "HCl breaking the Ge–Ge dimer bond of (*Ge)₂(*GeH)GeBr, on Ge(100)-(2×1), with one H on each dimer atom", "sort": "cleavage of a dimer bond", "process": "chemical etching, by neutral molecules or atoms in a vacuum, with no ions, light or solvent", "equation": "(*Ge)₂(*GeH)GeBr + HCl(g) → (*Ge)₂GeBrCl + *GeH₂", "notation": "A star marks an atom that is bound to the rest of the solid, a dot a dangling bond, and (g) one molecule or atom in the gas.", "surface": "Ge(100)-(2×1), with one H on each dimer atom. On the reacting Ge atom, Br took the place of H.", "molecules": ["HCl, hydrogen chloride"], "series": [{"series": "A molecule breaks one of a surface atom's bonds (the proton's relay: none; the surface: Ge(100)-(2×1), with one H on each dimer atom; the site: 1; the bond: to *GeH (a dimer bond); the atom's end groups: Br; the atom's bonds to the solid: 3)", "what_changes": "the etchant", "here": "HCl"}, {"series": "A molecule breaks one of a surface atom's bonds (the etchant: HCl; the proton's relay: none; the surface: Ge(100)-(2×1), with one H on each dimer atom; the site: 1; the bond: to *GeH (a dimer bond); the atom's bonds to the solid: 3)", "what_changes": "the atom's end groups", "here": "Br"}, {"series": "A molecule breaks one of a surface atom's bonds (the etchant: HCl; the proton's relay: none; the atom's end groups: Br; the atom's bonds to the solid: 3; the kind of bond: one to the solid)", "what_changes": "the surface and its site", "here": "Ge(100)-(2×1), with one H on each dimer atom; site 1; (*Ge)₂(*GeH)GeBr; bond to *GeH (a dimer bond)"}], "method": {"slab": "The slab was cut from the bulk crystal, with 7 atomic layers and an H-capped back. The lowest 2 layers and their H are held. For this record DFT relaxed all but the 32 held atoms of the slab's 80 (Ge₅₆H₂₃Br), in a periodic cell of 11.31 by 11.31 Å at 90° (1.28 nm²) that is 27.5 Å high. The cell's sides and the held atoms' places were set beforehand, with our DFT code, another plane-wave PAW code.", "dft": "Plane-wave PAW DFT in VASP 6.6.1, with a cutoff of 500 eV, a 2×2 mesh of k-points shifted from Γ by 0.5 and 0.5 of a step, Gaussian smearing of 0.01 eV and a dipole correction. Each gas is one molecule in a box, at the same cutoff. The PAW datasets are VASP's Br_GW, Cl_h, Ge_GW, Ge_d and H_GW, whose projectors are applied in real space on slabs. Of an element's two, the one with the d shell as valence is for its atoms in the bonds that the search named, those that leave, those bound to N, O or F before the step, and a gas's. Structures were converged on r²SCAN+rVV10's own forces, to 0.045 eV/Å unless a doubt says otherwise, by our optimiser, in which a learned potential only chooses the next point. Each energy is then a single point from a fresh start, with its total moment held at a whole number. Where a closed shell on a slab had orbitals that polarise easily, or a narrow gap, a start with opposed moments was tried too, and a triplet if that won, if the gap was narrow or, in r²SCAN+rVV10, if one atom had filled and empty levels close together. A molecule with a small gap was tried at other total moments. Other methods began from r²SCAN+rVV10's moments, and on a slab kept an open shell's total. The lowest state is given, and that search can miss a lower one. The values in HSE06-D3(BJ), rev-vdW-DF2 and RPBE are such single points on r²SCAN+rVV10's structures, and not those methods' own minima or saddles. RPBE has no dispersion term, so can put a state that dispersion binds, as it does a large adsorbed molecule, far too high. Short launches in RPBE start each run, seed its spins, and print the charges of r²SCAN+rVV10's orbitals, which they then hold still. Their energies and forces, of which VASP can warn, aren't used. HSE06's exact exchange is on VASP's coarser grid (PRECFOCK = Fast), which by an estimate puts about 1% of such cases off by 0.02 to 0.05 eV, or over 10% of a small value.", "search": "Paths were searched with the potential PET-MAD (PET-MAD-S 1.6, learned from r²SCAN without spin), with D3(BJ) added. From 1 choice of reacting atoms it relaxed 97 poses with the bonds half made, tried to climb from 3 of them to saddles, and drove the bonds from 10 other starts, and found 7 paths, repeats included. 3 of the lowest paths were then tried in DFT. The record gives one that runs downhill from the gas if there is one, and otherwise the lowest, preferring those without side reactions. Each saddle has a negative curvature in DFT, and was followed down on both sides. A lower path, or another reaction altogether, may exist. Any barrier between the gas and the path's start wasn't searched for in DFT. Beside those counts, a second search from 24 new starts, with another learned potential, offered DFT two further paths. The lowest product was also sought by a second search, from new starts.", "clusters": "A value “on a cluster” is the slab's in HSE06-D3(BJ), plus the named method's less HSE06-D3(BJ)'s on H14BrClGe9, which is cut from each structure around the reacting atoms, with H on its 12 cut bonds. A gas is its own cluster. Those runs are PySCF's, all-electron and scalar-relativistic (X2C), with density fitting and no counterpoise correction. The functionals are in x2c-TZVPPall with added diffuse functions, and the VV10 and rVV10 terms are evaluated on densities that were converged without them. Whatever the cluster leaves out, such as most of a molecule's binding by dispersion, stays the hybrid's. As a test of the cut, the change from r²SCAN+rVV10 to HSE06-D3(BJ) in the barrier differs by 0.00 eV between cluster and slab, or 0% of that value. In six steps of deposition, ωB97M-V's values on a cluster lay a mean 0.07 eV (6%) from its values on the whole slab in our DFT code, mostly binding more, and 0.19 eV (25%) for one adsorption.", "zero_point_terms": "They are harmonic, from the vibrations of 10 atoms at and around the reacting bonds, with all the others held. DFT's are from central differences of 0.03 Å, which soften the turning of an X–H, so that a free H₂'s or HF's reads up to about 200i cm⁻¹. "}, "known_errors": ["Where 17 saddles from the same search were set against experiments, mostly for small molecules on silicon and metals, r²SCAN+rVV10's energy from the gas was off by 0.38 eV on average (70% of their mean size), and too low in 16. Against seven measured activation energies of eliminations from silanes, halodisilanes and germanes in the gas, r²SCAN+rVV10 with zero-point terms was off by 0.18 eV on average (8%), and missed our mark on the changes between like reactions (0.28 eV off, or about 100% of their mean size). On those molecules ωB97M-V (7%) and CCSD(T) (5%) met our marks. The highest step of one atom's removal didn't predict the measured activation energies of eight whole etches of Si and SiO₂, and missed our mark. Three of those, all by halogens or their atoms, had a stage for which no path to a stable product was found, and the other five were off by 0.8 eV on average (about 80%). These checks, and any counts of repeated searches, are from calculations in our DFT code, another code. The quickest 26 of 28 steps that were searched afresh in both codes had the same sort of outcome, though in one a search found only a part of the path. Their r²SCAN+rVV10 barriers and other energies differed by a mean 0.018 eV (under 2%), and by at most 0.05 eV but for two reaction energies (0.13 and 0.28 eV), whose searches probably found different products. The other 2 weren't compared.", "In a random 44 steps with a whole barrier, a harder search from another seed moved that by a mean 0.04 eV (3%), and lowered no highest saddle by over 0.05 eV, but in two it found only a barrier 0.3 or 0.5 eV (5 or 48%) higher. Of eight with a partial or stray path, it lowered one by 1.05 eV (75% of those barriers' mean). Of 11 with no barrier, it gave a saddle in one. ", "Energies are electronic ones, extrapolated to no smearing, with no zero-point, thermal or entropy terms and no spin–orbit coupling. They hold for this slab and coverage, and the slab's size wasn't varied for this case."], "doubts": ["Some of these results are doubtful; see the notes after them."], "reacting_bonds": {"mechanism_searched": "The reacting Ge atom gains Cl, and the Ge atom from which it parts gains H.", "site_and_mechanism": "directly", "bonds_to_form": ["Ge49–Cl81", "Ge52–H82"], "bonds_to_break": ["Cl81–H82", "Ge49–Ge52"]}, "outcome": "One saddle was found on the path.", "values": [{"quantity": "barrier", "definition": "The energy of the saddle less that of the path's start.", "eV": {"r²SCAN+rVV10": 1.49, "HSE06-D3(BJ)": 1.63, "rev-vdW-DF2": 1.37, "RPBE": 1.69, "ωB97M-V on a cluster": 1.75}, "agreement": "The slab's 3 methods with dispersion span 0.26 eV, or 17% of r²SCAN+rVV10's value.", "zero_point_term_to_add_eV": {"r²SCAN+rVV10": -0.08}}, {"quantity": "saddle's energy from the gas", "definition": "The energy of the saddle less that of the reactants apart. It's negative where the saddle lies below the gas's level.", "eV": {"r²SCAN+rVV10": 1.23, "HSE06-D3(BJ)": 1.34, "rev-vdW-DF2": 1.09, "RPBE": 1.7, "ωB97M-V on a cluster": 1.52}, "agreement": "The slab's 3 methods with dispersion agree on the sign, and span 0.25 eV, or 20% of r²SCAN+rVV10's value. RPBE, without dispersion, has the same sign as r²SCAN+rVV10.", "zero_point_term_to_add_eV": {"r²SCAN+rVV10": -0.05}}, {"quantity": "reverse barrier", "definition": "The energy of the saddle less that of the path's end.", "eV": {"r²SCAN+rVV10": 1.15, "HSE06-D3(BJ)": 1.27, "rev-vdW-DF2": 1.01, "RPBE": 0.93, "ωB97M-V on a cluster": 1.47}, "agreement": "The slab's 3 methods with dispersion span 0.26 eV, or 23% of r²SCAN+rVV10's value.", "zero_point_term_to_add_eV": {"r²SCAN+rVV10": -0.09}}, {"quantity": "adsorption energy", "definition": "The energy of the path's start less that of the reactants apart. It's negative where the gas binds, before it reacts. Only places near the reacting sites were searched.", "eV": {"r²SCAN+rVV10": -0.26, "HSE06-D3(BJ)": -0.28, "rev-vdW-DF2": -0.27, "RPBE": 0.01, "ωB97M-V on a cluster": -0.23}, "agreement": "The slab's 3 methods with dispersion agree on the sign, and span 0.02 eV, or 8% of r²SCAN+rVV10's value.", "zero_point_term_to_add_eV": {"r²SCAN+rVV10": 0.03}}, {"quantity": "reaction energy", "definition": "The energy of the path's end less that of the reactants apart. It's negative where the step releases energy. The product is the minimum in which this path ends, and may not be the lowest.", "eV": {"r²SCAN+rVV10": 0.07, "HSE06-D3(BJ)": 0.08, "rev-vdW-DF2": 0.08, "RPBE": 0.77, "ωB97M-V on a cluster": 0.05}, "agreement": "The slab's 3 methods with dispersion agree on the sign, and span 0.01 eV. RPBE, without dispersion, has the same sign as r²SCAN+rVV10.", "zero_point_term_to_add_eV": {"r²SCAN+rVV10": 0.04}}, {"quantity": "reaction energy to the lowest product found", "definition": "The same equation's energy, to the lowest product of a separate search over sites and conformers, which a learned potential proposed and DFT relaxed. No path to that product was calculated. This case's series take this value. Its route or site: directly. In it Ge49 is bonded to Cl81, Br80, Ge41 and Ge42; Ge52 is bonded to H82, H75, Ge44 and Ge45; Cl81 is bonded to Ge49; H82 is bonded to Ge52.", "eV": {"r²SCAN+rVV10": -0.37, "HSE06-D3(BJ)": -0.39, "rev-vdW-DF2": -0.33, "RPBE": 0.39}, "agreement": "The slab's 3 methods with dispersion agree on the sign, and span 0.06 eV, or 16% of r²SCAN+rVV10's value. RPBE, without dispersion, has the opposite sign to r²SCAN+rVV10."}], "rate_constants": {"about": "log₁₀ of rates in s⁻¹ over one saddle at one site, by harmonic transition-state theory. Each takes its method's energies, and r²SCAN+rVV10's quantum vibrations of the atoms that the zero-point terms cover, with those under 50 cm⁻¹ raised to that. The spread is that of the methods with dispersion. It isn't the whole error, since tunnelling, other paths, anharmonic motion and the other atoms' entropy are left out. None is given where a barrier is too low for the theory, or from a molecule that the method binds by under 3kT. They haven't been checked against measurements, and aren't rates of growth or etching.", "tables": [{"of": "From the gas over the saddle. It's for a free site and an ideal gas at 1 Torr, and holds while adsorbed molecules mostly desorb again. None is given where they would mostly fill the site.", "rates": [{"celsius": 25, "log10_per_second": {"r²SCAN+rVV10": -17.0, "HSE06-D3(BJ)": -18.9, "rev-vdW-DF2": -14.7, "RPBE": -25.0, "ωB97M-V on a cluster": -21.9}, "spread_in_decades": 7.2}, {"celsius": 250, "log10_per_second": {"r²SCAN+rVV10": -8.3, "HSE06-D3(BJ)": -9.4, "rev-vdW-DF2": -7.0, "RPBE": -12.9, "ωB97M-V on a cluster": -11.1}, "spread_in_decades": 4.1}, {"celsius": 600, "log10_per_second": {"r²SCAN+rVV10": -3.6, "HSE06-D3(BJ)": -4.3, "rev-vdW-DF2": -2.8, "RPBE": -6.3, "ωB97M-V on a cluster": -5.3}, "spread_in_decades": 2.5}]}, {"of": "From the path's start over the saddle. The molecule can desorb instead, so this doesn't rank gases by how readily they react.", "rates": [{"celsius": 25, "log10_per_second": {"r²SCAN+rVV10": -11.6, "HSE06-D3(BJ)": -13.9, "rev-vdW-DF2": -9.5, "RPBE": null, "ωB97M-V on a cluster": -16.0}, "spread_in_decades": 6.5}, {"celsius": 250, "log10_per_second": {"r²SCAN+rVV10": -1.4, "HSE06-D3(BJ)": -2.7, "rev-vdW-DF2": -0.2, "RPBE": null, "ωB97M-V on a cluster": -3.9}, "spread_in_decades": 3.7}, {"celsius": 600, "log10_per_second": {"r²SCAN+rVV10": 4.1, "HSE06-D3(BJ)": 3.3, "rev-vdW-DF2": 4.8, "RPBE": null, "ωB97M-V on a cluster": null}}]}, {"of": "Backwards from the path's end over the saddle.", "rates": [{"celsius": 25, "log10_per_second": {"r²SCAN+rVV10": -5.5, "HSE06-D3(BJ)": -7.4, "rev-vdW-DF2": -3.0, "RPBE": -1.7, "ωB97M-V on a cluster": -10.8}, "spread_in_decades": 7.8}, {"celsius": 250, "log10_per_second": {"r²SCAN+rVV10": 2.4, "HSE06-D3(BJ)": 1.3, "rev-vdW-DF2": 3.8, "RPBE": 4.6, "ωB97M-V on a cluster": -0.6}, "spread_in_decades": 4.4}, {"celsius": 600, "log10_per_second": {"r²SCAN+rVV10": 6.7, "HSE06-D3(BJ)": 6.0, "rev-vdW-DF2": 7.5, "RPBE": 8.0, "ωB97M-V on a cluster": 4.9}, "spread_in_decades": 2.6}]}]}, "states": {"about": "All of these are r²SCAN+rVV10's, unless a key names another method. An atom's number is its place in the cell, and a bonded neighbour is any atom within about 1.3 times the sum of the covalent radii, which at a saddle can be a mere contact. Energies count from the surface before the step, with any arriving gas far away. An imaginary wavenumber is from DFT's curvature along a direction that the optimiser's model gave, so its size is roughly a lower limit. Stiff vibrations are the harmonic ones above 1300 cm⁻¹, of the atoms around the reacting bonds alone. A slab's gap and edges are those of the whole thin slab at its k-points, surface states and underside included, so they aren't the material's own. Those points omit Γ, so they can overstate even the slab's gap, and serve only to compare states. Where a molecule has no bound empty level, its LUMO is a state of its box. The dipole is the whole cell's, and is positive where its positive end is on top. Bader's charges are left out where their basins were doubtful, and on a slab with covalent bonds between like atoms, where their signs can mislead. Hirshfeld's are on another scale, and are usually several times smaller. ", "in_order": [{"state": "the surface before the step", "is": "a minimum", "lengths_Å": {"Ge49–Ge52": 2.51}, "stiff_vibrations_per_cm": [2065], "bonded_neighbours_Å": {"Ge49": "Br80 2.35, Ge41 2.45, Ge42 2.45, Ge52 2.51", "Ge52": "H75 1.54, Ge45 2.45, Ge44 2.45, Ge49 2.51"}, "hirshfeld_charges_e": {"Ge49": 0.08, "Ge52": 0.06}, "gap_eV": {"r²SCAN+rVV10": 1.39, "HSE06-D3(BJ)": 1.75}, "band_edges_from_the_vacuum_eV": {"r²SCAN+rVV10": {"highest_filled": -5.21, "lowest_empty": -3.82}, "HSE06-D3(BJ)": {"highest_filled": -5.41, "lowest_empty": -3.66}}, "dipole_e_Å": -0.23}, {"state": "the arriving gas", "is": "a molecule of HCl", "lengths_Å": {"Cl81–H82": 1.28}, "stiff_vibrations_per_cm": [2979], "bonded_neighbours_Å": {"Cl81": "H82 1.28", "H82": "Cl81 1.28"}, "hirshfeld_charges_e": {"Cl81": -0.11, "H82": 0.11}, "homo_lumo_gap_eV": {"r²SCAN+rVV10": 7.79, "HSE06-D3(BJ)": 8.3}}, {"state": "the path's start", "is": "a minimum", "energy_eV": -0.26, "lengths_Å": {"Ge49–Cl81": 4.26, "Ge52–H82": 3.78, "Cl81–H82": 1.3, "Ge49–Ge52": 2.52}, "stiff_vibrations_per_cm": [2085, 2630], "bonded_neighbours_Å": {"Ge49": "Br80 2.38, Ge42 2.45, Ge41 2.45, Ge52 2.52", "Ge52": "H75 1.53, Ge45 2.45, Ge44 2.45, Ge49 2.52", "Cl81": "H82 1.30", "H82": "Cl81 1.30"}, "hirshfeld_charges_e": {"Ge49": 0.08, "Ge52": 0.06, "Cl81": -0.1, "H82": 0.06}, "gap_eV": {"r²SCAN+rVV10": 1.39, "HSE06-D3(BJ)": 1.75}, "dipole_e_Å": -0.34}, {"state": "the saddle", "is": "a saddle", "energy_eV": 1.23, "lengths_Å": {"Ge49–Cl81": 3.26, "Ge52–H82": 1.79, "Cl81–H82": 1.92, "Ge49–Ge52": 3.11}, "angles_deg": {"H82–Cl81–Ge49": 29, "Ge52–Ge49–Cl81": 60, "Cl81–H82–Ge52": 117, "Ge49–Ge52–H82": 31}, "imaginary_wavenumber_per_cm": 679, "stiff_vibrations_per_cm": [2095], "bonded_neighbours_Å": {"Ge49": "H82 1.82, Br80 2.32, Ge42 2.44, Ge41 2.45", "Ge52": "H75 1.53, H82 1.79, Ge45 2.44, Ge44 2.45", "Cl81": "none", "H82": "Ge52 1.79, Ge49 1.82"}, "hirshfeld_charges_e": {"Ge49": 0.16, "Ge52": 0.14, "Cl81": -0.27, "H82": -0.04}, "gap_eV": {"r²SCAN+rVV10": 1.12, "HSE06-D3(BJ)": 1.52}, "dipole_e_Å": -0.58}, {"state": "the path's end", "is": "a minimum", "energy_eV": 0.07, "lengths_Å": {"Ge49–Cl81": 2.21, "Ge52–H82": 1.54, "Cl81–H82": 2.57, "Ge49–Ge52": 3.69}, "stiff_vibrations_per_cm": [2001, 2102], "bonded_neighbours_Å": {"Ge49": "Cl81 2.21, Br80 2.35, Ge41 2.47, Ge42 2.50", "Ge52": "H75 1.53, H82 1.54, Ge45 2.41, Ge44 2.42", "Cl81": "Ge49 2.21", "H82": "Ge52 1.54"}, "hirshfeld_charges_e": {"Ge49": 0.18, "Ge52": 0.1, "Cl81": -0.15, "H82": -0.09}, "gap_eV": {"r²SCAN+rVV10": 1.45, "HSE06-D3(BJ)": 1.81}, "dipole_e_Å": -0.34}]}, "structures": {"about": "Positions in Å of the reacting groups and the atoms that hold them, with the vacuum along +z. The minima and saddles are r²SCAN+rVV10's. The slab is periodic in its plane, so two bonded atoms may be printed a cell apart.", "the path's start": "Ge41 4.29 4.14 14.03; Ge42 7.17 7.02 13.99; Ge44 6.99 1.49 14.05; Ge45 9.82 4.33 14.02; Ge49 6.20 5.13 15.20; Ge52 7.98 3.35 15.31; H75 8.36 3.04 16.76; Br80 5.59 5.94 17.36; Cl81 5.77 2.52 18.54; H82 5.67 3.78 18.27", "the saddle": "Ge41 4.23 4.11 14.04; Ge42 7.22 7.06 13.94; Ge44 6.97 1.45 14.09; Ge45 9.85 4.36 13.98; Ge49 5.97 5.39 15.20; Ge52 8.17 3.19 15.32; H75 8.72 2.85 16.71; Br80 5.23 6.56 17.07; Cl81 5.74 2.95 17.34; H82 6.73 3.97 16.04", "the path's end": "Ge41 4.26 4.16 14.06; Ge42 7.18 6.98 14.10; Ge44 7.00 1.40 13.99; Ge45 9.97 4.30 13.95; Ge49 5.69 5.55 15.52; Ge52 8.35 3.01 15.18; H75 8.71 2.66 16.63; Br80 4.45 7.27 16.55; Cl81 6.08 4.51 17.43; H82 7.32 4.17 15.21"}, "notes_on_the_results": {"doubts": ["Another proposed path, which might be lower, came to nothing in DFT. It reacted in another way first."]}, "run_times": ["search for the step's paths with the learned potential PET-MAD and D3(BJ) (82 atoms): 1,457 s on 16 vCPUs (AMD EPYC).", "starts for a second search with the learned potential PET-MAD and D3(BJ) (82 atoms): 326 s on 8 vCPUs (AMD EPYC).", "searches for saddles and their ends with a learned potential, and not DFT (82 atoms): 76 s on one shared H100.", "single points on a second search's paths with the learned potential PET-MAD and D3(BJ) (82 atoms): 43 s on 4 vCPUs (AMD EPYC).", "search for the lowest product with the learned potential PET-MAD and D3(BJ) (82 atoms): 115 s on 16 vCPUs (Intel Xeon).", "first guesses at the step's saddles with the learned potential PET-MAD and D3(BJ) (82 atoms): 173 s on 16 vCPUs (Intel Xeon).", "relaxations with a learned potential, and not DFT (82 atoms): 20 s on one shared H100.", "checks of the proposed structures with the learned potential PET-MAD and D3(BJ) (82 atoms): 16 s on 8 vCPUs (AMD EPYC).", "single points of a molecule or a capped cluster in HSE06-D3(BJ), ωB97M-V, r²SCAN+rVV10, in a triple-zeta basis, in PySCF (23 atoms): 502 s on 16 vCPUs (Intel Xeon).", "single points of a molecule or a capped cluster in HSE06-D3(BJ), ωB97M-V, r²SCAN+rVV10, in a triple-zeta basis, in PySCF (2 atoms): 6 s on 8 vCPUs (AMD EPYC).", "single points of a molecule or a capped cluster in HSE06-D3(BJ), ωB97M-V, r²SCAN+rVV10, in a triple-zeta basis, in PySCF, 3 runs (25 atoms): 269 to 399 s each on 32 vCPUs (AMD EPYC, Intel Xeon)."]}